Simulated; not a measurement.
{"title": "On MgF₂(110), one Mg atom takes 1 NMe₂ in exchange for the surface's halide", "sort": "ligand exchange", "process": "A model of a step in thermal atomic layer etching. Materials and reagents are varied systematically, so this pair needn't be a known or workable etch.", "surface": "MgF₂(110). The reacting atom is one of the top Mg atoms, chosen for its low coordination. It starts with 5 F as neighbours, of which no F is terminal.", "notation": "Each energy is that of its equation's right side less the left, so it's negative where energy is released. What isn't in square brackets is a gas. NMe₂ is dimethylamide.", "series": [{"series": "On fluorides and fluorinated surfaces, a metal atom takes 1 NMe₂ in exchange for the surface's halide", "what_changes": "the surface", "here": "MgF₂(110)"}, {"series": "On the (110) face of a rutile difluoride, a metal atom takes 1 NMe₂ in exchange for the surface's halide", "what_changes": "the compound", "here": "MgF₂"}, {"series": "On MgF₂(110), one Mg atom takes 1 of an anionic ligand in exchange for the surface's halide", "what_changes": "the ligand", "here": "NMe₂"}, {"series": "On MgF₂(110), one Mg atom takes one NMe₂ after another", "what_changes": "their number", "here": 1}], "method": {"slab": "The slab was cut from the crystal, at r²SCAN+rVV10's lattice, as a stoichiometric and nonpolar one whose ending the learned potential PET-MAD chose. Both its sides were relaxed in r²SCAN+rVV10 before its lowest atoms were held. For this record DFT relaxed all but the 40 held atoms of the slab's 144 (Mg₄₈F₉₆), in a periodic cell of 13.02 by 13.78 Å at 62° (1.58 nm²) that is 30 Å high.", "dft": "Plane-wave PAW DFT in our DFT code, with a cutoff of 570 eV (around which the plane waves fade out), the Γ point alone, Gaussian smearing of 0.02 eV and a dipole correction. Each gas is one molecule in a box, at the same cutoff. Structures were converged on r²SCAN+rVV10's own forces, to 0.03 eV/Å unless a doubt says otherwise, by our optimiser, in which a learned potential only chooses the next point. Each energy is then a single point with a search for lower electronic states, magnetic ones included. The values in HSE06-D3(BJ), rev-vdW-DF2, RPBE and ωB97M-V are such single points on r²SCAN+rVV10's structures, and not those methods' own minima or saddles. RPBE has no dispersion term, so can put a state that dispersion binds, as it does a large adsorbed molecule, far too high.", "search": "Each changed surface was searched with the potential PET-MAD-S 1.6, learned from r²SCAN without spin, with D3(BJ) added, in 144 to 528 relaxations from random starts, short hot dynamics, ligands placed anew and hops of anions. Only forms in which every ligand is whole and bonded to the reacting atom, and no other metal atom has moved by over 1.6 Å, were counted. Those counts include a deeper search, from new starts and with more moves of anions, for the surface without its Mg atom and 2 F. The vacancy was also searched without the limit on moves. Molecules' shapes and spins were searched with the learned potential OrbMol-v2. DFT relaxed the lowest one or few of each, and its own lowest is given. A lower form may exist.", "crystal": "The bulk crystal is MgF₂ in the space group P4_2/mnm, relaxed in r²SCAN+rVV10, with a 5×5×7 mesh of k-points."}, "known_errors": ["This sort missed our check against the temperatures at which chlorosilanes and TiCl₄ begin to etch fluoride powders, which tests only an order. Over 17 cases, the energy of an atom's whole removal from one flat face in r²SCAN+rVV10 put 28 of 38 like pairs (74%) in the measured order, where the mark was 75% and chance gives 50%. Those cases rest on seven slabs, and no other ligand or sort of surface was tested.", "A search with twice the effort and another seed led DFT to a form of one of the changed surfaces over 0.1 eV lower in 11 of 46 repeated cases (by up to 1.33 eV). Those repeats were made without any deeper search. On halides, slabs with 1.5 to 2.1 times the atoms changed 12 cases' energies by 0.076 eV on average (2.1% of their mean size), and by at most 0.22. VASP, on the same structures and where it found the same total moments, changed 26 cases' energies by 0.035 eV on average (1.3% of their mean size), and by at most 0.18. A finer k-mesh changed 24 cases' energies by 0.007 eV on average (0.2% of their mean size), and by at most 0.08.", "With two or more ligands on the atom, one search alone can miss a far lower form. ", "Molecules and crystals passed our check of the changes between like cases, against measured or tabulated enthalpies, which include the vibrations that these energies lack. r²SCAN+rVV10's mean errors, with their shares of the enthalpies' mean size, were 0.17 eV (5%) for 19 sublimations of halides, 0.10 eV (9%) for 13 gaseous dimers and adducts, 0.31 eV (33%) for 9 gas reactions that each exchange two to four F for Cl (half of it from InF₃ alone) and 0.33 eV (35%) for 4 reactions that form gaseous acetylacetonates. In the first two groups its values mostly lie above the enthalpies. On r²SCAN+rVV10's structures the four shares were 4, 8, 50 and 52% in HSE06-D3(BJ); 11, 10, 39 and 46% in rev-vdW-DF2; 43, 42, 41 and 53% in RPBE; 4, 5, 35 and 24% in ωB97M-V.", "Energies are electronic ones, extrapolated to no smearing, with no zero-point, thermal or entropy terms and no spin–orbit coupling. They hold for this slab and coverage, and the slab's size wasn't varied for this case.", "These are differences between minima. No barrier was calculated, nor any decomposition of the ligands, and each gas is the one written molecule, though some would condense or form larger ones."], "values": [{"quantity": "energy to take up the last ligand from its acid", "definition": "[the starting surface] + HNMe₂ → [the surface with 1 NMe₂ on its Mg atom and 1 F fewer] + HF", "eV": {"r²SCAN+rVV10": 2.5, "HSE06-D3(BJ)": 2.39, "rev-vdW-DF2": 2.43, "RPBE": 2.93, "ωB97M-V": 2.42}, "agreement": "The 4 methods with dispersion agree on the sign, and span 0.11 eV, or 4% of r²SCAN+rVV10's value. RPBE, without dispersion, has the same sign as r²SCAN+rVV10."}, {"quantity": "energy for the atom to leave with its ligands", "definition": "[the surface with 1 NMe₂ on its Mg atom and 1 F fewer] → [the surface without its Mg atom and 2 F] + MgF(NMe₂)", "eV": {"r²SCAN+rVV10": 5.17, "HSE06-D3(BJ)": 4.94, "rev-vdW-DF2": 4.39, "RPBE": 2.87, "ωB97M-V": 4.96}, "agreement": "The 4 methods with dispersion agree on the sign, and span 0.78 eV, or 15% of r²SCAN+rVV10's value. RPBE, without dispersion, has the same sign as r²SCAN+rVV10."}, {"quantity": "energy for the atom to leave as its plain halide", "definition": "[the starting surface] → [the surface without its Mg atom and 2 F] + MgF₂", "eV": {"r²SCAN+rVV10": 6.21, "HSE06-D3(BJ)": 5.95, "rev-vdW-DF2": 5.42, "RPBE": 4.37, "ωB97M-V": 5.95}, "agreement": "The 4 methods with dispersion agree on the sign, and span 0.79 eV, or 13% of r²SCAN+rVV10's value. RPBE, without dispersion, has the same sign as r²SCAN+rVV10."}, {"quantity": "energy of the whole removal from this site", "definition": "[the starting surface] + HNMe₂ → [the surface without its Mg atom and 2 F] + MgF(NMe₂) + HF", "eV": {"r²SCAN+rVV10": 7.66, "HSE06-D3(BJ)": 7.33, "rev-vdW-DF2": 6.82, "RPBE": 5.8, "ωB97M-V": 7.38}, "agreement": "The 4 methods with dispersion agree on the sign, and span 0.84 eV, or 11% of r²SCAN+rVV10's value. RPBE, without dispersion, has the same sign as r²SCAN+rVV10."}, {"quantity": "energy of the vacancy's healing", "definition": "[the surface without its Mg atom and 2 F] → [the surface without its Mg atom and 2 F, with its other metal atoms free to change sites]", "eV": {"HSE06-D3(BJ)": -0.99, "rev-vdW-DF2": -1.0, "RPBE": -0.99, "ωB97M-V": -1.03}}, {"quantity": "energy of the whole removal from the bulk crystal", "definition": "[one Mg atom's share of the bulk crystal] + HNMe₂ → MgF(NMe₂) + HF", "eV": {"r²SCAN+rVV10": 5.83, "HSE06-D3(BJ)": 5.61, "rev-vdW-DF2": 5.22, "RPBE": 4.47, "ωB97M-V": 5.61}, "agreement": "The 4 methods with dispersion agree on the sign, and span 0.61 eV, or 10% of r²SCAN+rVV10's value. RPBE, without dispersion, has the same sign as r²SCAN+rVV10."}, {"quantity": "energy to take up the last ligand from another reagent", "definition": "[the starting surface] + Ga(NMe₂)₃ → [the surface with 1 NMe₂ on its Mg atom and 1 F fewer] + GaF(NMe₂)₂", "eV": {"r²SCAN+rVV10": 1.76, "HSE06-D3(BJ)": 1.7, "rev-vdW-DF2": 1.74, "RPBE": 2.02, "ωB97M-V": 1.72}, "agreement": "The 4 methods with dispersion agree on the sign, and span 0.06 eV, or 3% of r²SCAN+rVV10's value. RPBE, without dispersion, has the same sign as r²SCAN+rVV10."}, {"quantity": "energy of the whole removal from this site by that reagent", "definition": "[the starting surface] + Ga(NMe₂)₃ → [the surface without its Mg atom and 2 F] + MgF(NMe₂) + GaF(NMe₂)₂", "eV": {"r²SCAN+rVV10": 6.93, "HSE06-D3(BJ)": 6.64, "rev-vdW-DF2": 6.13, "RPBE": 4.89, "ωB97M-V": 6.68}, "agreement": "The 4 methods with dispersion agree on the sign, and span 0.80 eV, or 12% of r²SCAN+rVV10's value. RPBE, without dispersion, has the same sign as r²SCAN+rVV10."}], "notes": ["The energies of leaving and removal are to the vacancy at the atom's own site. Adding the energy of healing gives them once its neighbours have moved."], "states": {"about": "All of these are r²SCAN+rVV10's, unless a key names another method. An atom's number is its place in the cell, and a bonded neighbour is any atom within about 1.3 times the sum of the covalent radii. A slab's gap and edges are those of the whole thin slab at its k-points, surface states and underside included, so they aren't the material's own. Where a molecule has no bound empty level, its LUMO is a state of its box. The dipole is the whole cell's, and is positive where its positive end is on top. Numbers differ from state to state. Positions are those of the reacting atom, its ligands and their bonded neighbours, or of the atoms around a vacancy, with the vacuum along +z.", "each": [{"state": "the starting surface", "formula": "Mg₄₈F₉₆", "bonded_neighbours_Å": {"Mg47": "F111 1.91, F96 1.96, F128 1.96, F121 1.96, F118 1.96"}, "bonds_that_tie_it_to_the_surface_Å": {"Mg47": [1.91, 1.96, 1.96, 1.96, 1.96]}, "bader_charges_e": {"Mg47": 1.8}, "gap_eV": {"r²SCAN+rVV10": 6.8, "HSE06-D3(BJ)": 8.13}, "band_edges_from_the_vacuum_eV": {"r²SCAN+rVV10": {"highest_filled": -9.19, "lowest_empty": -2.39}, "HSE06-D3(BJ)": {"highest_filled": -10.33, "lowest_empty": -2.2}}, "dipole_e_Å": 0.01, "positions_Å": "Mg47 3.25 3.04 13.72; F96 2.03 4.55 13.90; F111 3.25 3.04 11.81; F118 4.48 1.52 13.90; F121 4.49 4.55 13.90; F128 2.03 1.52 13.91"}, {"state": "the surface with 1 NMe₂ on its Mg atom and 1 F fewer", "formula": "Mg₄₈C₂H₆NF₉₅", "other_starts_relaxed_by_dft_lie_higher_by_eV": [0.07, 0.24, 0.41], "bonded_neighbours_Å": {"Mg47": "F111 2.03, F118 2.04, F96 2.04, F128 2.06, F121 2.08, N144 2.14"}, "bonds_that_tie_it_to_the_surface_Å": {"Mg47": [2.03, 2.04, 2.04, 2.06, 2.08]}, "ligands'_bonds_to_metal_atoms_Å": ["NMe₂: N144–Mg20 2.26, N144–Mg47 2.14"], "rise_from_its_starting_place_Å": 0.15, "bader_charges_e": {"Mg47": 1.78, "N144": -1.36, "sum over the ligands": -0.83}, "gap_eV": {"r²SCAN+rVV10": 3.38, "HSE06-D3(BJ)": 4.25}, "band_edges_from_the_vacuum_eV": {"r²SCAN+rVV10": {"highest_filled": -5.55, "lowest_empty": -2.18}, "HSE06-D3(BJ)": {"highest_filled": -6.23, "lowest_empty": -1.98}}, "dipole_e_Å": 0.23, "positions_Å": "Mg20 0.14 1.47 13.97; Mg47 2.94 2.98 13.87; F96 1.88 4.70 13.66; F111 3.26 3.07 11.86; F118 4.38 1.54 13.98; F121 4.34 4.51 14.02; F128 1.96 1.28 13.24; N144 1.52 2.54 15.41; C145 2.05 1.42 16.20; C146 1.16 3.55 16.41; H147 2.24 0.52 15.60; H148 1.34 1.07 16.96; H149 2.98 1.68 16.72; H150 0.83 4.49 15.98; H151 2.02 3.79 17.06; H152 0.37 3.20 17.09"}, {"state": "HNMe₂", "formula": "C₂H₇N", "bonded_neighbours_Å": {"H1": "N2 1.01"}, "bader_charges_e": {"H1": 0.34, "N2": -1.03}}, {"state": "HF", "formula": "HF", "bonded_neighbours_Å": {"H1": "F2 0.92"}, "bader_charges_e": {"H1": 0.72, "F2": -0.72}}, {"state": "the surface without its Mg atom and 2 F", "formula": "Mg₄₇F₉₄", "other_starts_relaxed_by_dft_lie_higher_by_eV": [0.09, 0.3], "bonded_neighbours_Å": {"F109": "Mg31 1.88, Mg29 1.89", "F94": "Mg47 1.87, Mg22 1.88", "F116": "Mg46 1.85, Mg34 1.88", "F125": "Mg20 1.86, Mg46 1.88", "Mg47": "F94 1.87, F131 1.89, F112 1.94, F97 2.03, F121 2.07", "Mg36": "F130 1.87, F131 1.88, F117 1.92, F119 2.04, F118 2.06", "Mg22": "F94 1.88, F127 1.89, F96 1.94, F126 1.98, F95 2.09", "Mg20": "F125 1.86, F133 1.90, F124 1.94, F126 1.99, F93 2.02"}, "gap_eV": {"r²SCAN+rVV10": 6.23, "HSE06-D3(BJ)": 7.53}, "dipole_e_Å": 0.28, "positions_Å": "Mg20 -0.02 1.34 13.72; Mg22 0.05 4.73 13.71; Mg36 6.48 4.38 13.76; Mg47 3.29 5.99 13.79; F94 1.91 4.73 13.98; F109 3.29 3.06 11.81; F116 4.62 1.34 13.96; F125 1.82 1.34 13.99"}, {"state": "MgF(NMe₂)", "formula": "MgC₂H₆NF", "bonded_neighbours_Å": {"Mg1": "F2 1.75, N3 1.89"}, "bader_charges_e": {"Mg1": 1.73, "F2": -0.9, "N3": -1.44}, "homo_lumo_gap_eV": {"r²SCAN+rVV10": 3.09, "HSE06-D3(BJ)": 3.65}, "positions_Å": "Mg1 7.06 10.04 8.42; F2 6.42 11.64 8.75; N3 7.74 8.32 8.06; C4 7.47 7.14 8.86; C5 8.61 7.98 6.95; H6 6.82 7.37 9.70; H7 8.40 6.70 9.27; H8 6.98 6.35 8.27; H9 8.83 8.86 6.33; H10 9.58 7.57 7.29; H11 8.16 7.22 6.29"}, {"state": "MgF₂", "formula": "MgF₂", "bonded_neighbours_Å": {"Mg1": "F3 1.74, F2 1.74"}, "bader_charges_e": {"Mg1": 1.78, "F3": -0.89}}, {"state": "the surface without its Mg atom and 2 F, with its other metal atoms free to change sites", "formula": "Mg₄₇F₉₄", "bonded_neighbours_Å": {"Mg22": "F95 1.91, F110 1.92, F120 1.97, F117 1.98, F127 1.99", "F110": "Mg22 1.92, Mg29 1.98, Mg31 1.99", "F117": "Mg46 1.95, Mg22 1.98, Mg34 2.05", "F95": "Mg22 1.91, Mg47 1.91", "F127": "Mg46 1.99, Mg22 1.99, Mg20 2.01", "F120": "Mg22 1.97, Mg47 1.97, Mg36 1.98", "Mg20": "F94 1.87, F133 1.90, F126 1.96, F93 2.01, F127 2.01", "Mg24": "F97 1.87, F128 1.90, F100 1.96, F99 2.01, F98 2.01"}, "gap_eV": {"r²SCAN+rVV10": 6.66, "HSE06-D3(BJ)": 7.96}, "dipole_e_Å": 0.46}, {"state": "Ga(NMe₂)₃", "formula": "GaC₆H₁₈N₃", "bonded_neighbours_Å": {"Ga1": "N11 1.81, N20 1.81, N2 1.81"}, "bader_charges_e": {"Ga1": 1.65, "N20": -1.27}}, {"state": "GaF(NMe₂)₂", "formula": "GaC₄H₁₂N₂F", "bonded_neighbours_Å": {"Ga1": "F2 1.76, N3 1.79, N12 1.79"}, "bader_charges_e": {"Ga1": 1.75, "F2": -0.75, "N12": -1.28}}]}, "run_times": ["r²SCAN+rVV10 relaxation in our DFT code, with the learned potential PET-MAD choosing the steps, 9 runs (141 to 152 atoms): 34 to 399 s each on 16 vCPUs (AMD EPYC, Intel Xeon).", "r²SCAN+rVV10 single point in our DFT code, with a search for lower electronic states, 9 runs (141 to 152 atoms): 56 to 254 s each on 16 vCPUs (AMD EPYC, AMD EPYC 9755, Intel Xeon, Intel Xeon 6975P-C).", "search for low forms with the learned potential PET-MAD and D3(BJ), 5 runs (141 to 152 atoms): 1,454 to 3,923 s each on 16 vCPUs (AMD EPYC, Intel Xeon).", "search for low forms with the learned potential PET-MAD and D3(BJ) (144 atoms): 3,133 s on 32 vCPUs (AMD EPYC).", "rev-vdW-DF2 single point in our DFT code, with a search for lower electronic states, 4 runs (141 to 152 atoms): 37 to 106 s each on 16 vCPUs (AMD EPYC, Intel Xeon 6975P-C).", "RPBE single point in our DFT code, with a search for lower electronic states, 4 runs (141 to 152 atoms): 31 to 102 s each on 16 vCPUs (AMD EPYC, Intel Xeon).", "HSE06-D3(BJ) single point in our DFT code, with a search for lower electronic states, 2 runs (144 to 152 atoms): 17 to 19 s each on one H100.", "ωB97M-V single point in our DFT code, with a search for lower electronic states, 3 runs (141 to 144 atoms): 32 to 34 s each on one H200.", "ωB97M-V single point in our DFT code, with a search for lower electronic states (152 atoms): 40 s on one H100.", "search for a molecule's low forms with the learned potential OrbMol-v2, 6 runs (2 to 28 atoms): 16 to 105 s each on 8 vCPUs (AMD EPYC, Intel Xeon).", "r²SCAN+rVV10 relaxation of a molecule in our DFT code, with the learned potential OrbMol-v2 choosing the steps, 6 runs (2 to 28 atoms): 12 to 39 s each on 16 vCPUs (AMD EPYC).", "r²SCAN+rVV10 single point of a molecule in our DFT code, with a search for lower electronic states, 4 runs (2 to 11 atoms): 31 to 57 s each on 8 vCPUs (AMD EPYC).", "rev-vdW-DF2 single point of a molecule in our DFT code, with a search for lower electronic states, 4 runs (2 to 11 atoms): 17 to 46 s each on 8 vCPUs (AMD EPYC).", "RPBE single point of a molecule in our DFT code, with a search for lower electronic states, 4 runs (2 to 11 atoms): 9 to 27 s each on 8 vCPUs (AMD EPYC).", "HSE06-D3(BJ) single point of a molecule in our DFT code, with a search for lower electronic states, 4 runs (2 to 11 atoms): 19 to 49 s each on 8 vCPUs (AMD EPYC).", "ωB97M-V single point of a molecule in our DFT code, with a search for lower electronic states, 3 runs (2 to 10 atoms): 62 to 83 s each on 8 vCPUs (AMD EPYC).", "HSE06-D3(BJ) single point in our DFT code, with a search for lower electronic states, 2 runs (141 atoms): 14 to 17 s each on one H200.", "a run of our DFT code that needed more memory (11 atoms): 32 s on 8 vCPUs (AMD EPYC).", "ωB97M-V single point of a molecule in our DFT code, with a search for lower electronic states (11 atoms): 17 s on one H100.", "r²SCAN+rVV10 single point of a molecule in our DFT code, with a search for lower electronic states, 2 runs (20 to 28 atoms): 36 to 44 s each on 16 vCPUs (AMD EPYC).", "rev-vdW-DF2 single point of a molecule in our DFT code, with a search for lower electronic states, 2 runs (20 to 28 atoms): 24 s each on 16 vCPUs (AMD EPYC).", "RPBE single point of a molecule in our DFT code, with a search for lower electronic states, 2 runs (20 to 28 atoms): 15 to 16 s each on 16 vCPUs (AMD EPYC).", "HSE06-D3(BJ) single point of a molecule in our DFT code, with a search for lower electronic states, 2 runs (20 to 28 atoms): 13 to 15 s each on one H200.", "ωB97M-V single point of a molecule in our DFT code, with a search for lower electronic states, 2 runs (20 to 28 atoms): 17 to 29 s each on one H200.", "r²SCAN+rVV10 single point of the bulk crystal in our DFT code, with a search for lower electronic states (6 atoms): 4 s on 16 vCPUs (AMD EPYC).", "rev-vdW-DF2 single point of the bulk crystal in our DFT code, with a search for lower electronic states (6 atoms): 4 s on 16 vCPUs (AMD EPYC).", "RPBE single point of the bulk crystal in our DFT code, with a search for lower electronic states (6 atoms): 3 s on 16 vCPUs (AMD EPYC).", "HSE06-D3(BJ) single point of the bulk crystal in our DFT code, with a search for lower electronic states (6 atoms): 53 s on 16 vCPUs (AMD EPYC).", "ωB97M-V single point of the bulk crystal in our DFT code, with a search for lower electronic states (6 atoms): 18 s on one H200."]}